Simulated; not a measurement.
{"formula": "Hf2PdGe2", "space_group": "C2/m", "property": "plasma frequency and Fermi velocity", "method": {"name": "r²SCAN", "program": "The DFT code and BoltzTraP2 26.3.1", "known_error": "In our tests on 28 metals, its plasma frequencies missed the measured ones by 13% in the median and were mostly too high, most of all in the magnets Fe and FeSn, at 1.7 and 2.6 times the measured."}, "notes": ["BoltzTraP2 interpolated the bands from 326 irreducible k-points. The sums over the Fermi surface are at 300 K, without spin–orbit coupling. The plasma frequency is Drude's, unscreened. All electrons are taken to have one mean free path λ, which isn't calculated. Correlations that make electrons heavier are left out."], "structure": {"cell": {"a": 10.329, "b": 3.987, "c": 9.585, "beta": 117.64}, "sites": [["Hf", "4i", 0.0109, 0, 0.1835], ["Hf", "4i", 0.1907, 0, 0.6008], ["Pd", "4i", 0.2878, 0, 0.1459], ["Ge", "4i", 0.366, 0, 0.9289], ["Ge", "4i", 0.4676, 0, 0.6124]], "relaxed_in": "r²SCAN", "starting_structure": "a calculated one from the Alexandria database"}, "values": {"plasma_frequency_eV": 2.93, "rms_fermi_velocity_1e5_m_per_s": 3.58, "resistivity_times_mean_free_path_1e-16_ohm_m2": 22.5, "lowest_plasma_frequency_eV": 2.51, "highest_plasma_frequency_eV": 3.17, "resistivity_times_mean_free_path_along_best_axis_1e-16_ohm_m2": 20.0, "resistivity_times_mean_free_path_along_worst_axis_1e-16_ohm_m2": 28.2}, "ground_state": {"method": "r²SCAN", "program": "dft", "energy_above_hull_meV_per_atom": 69, "magnetic_order": "none"}, "notes_on_the_results": {"notes": ["The plasma frequency is 3.17 eV at 17° from a, 3.07 along b and 2.51 at 17° from the normal to the ab plane, with a root mean square of 2.93. On their own k-mesh, these sums have 0.45 states per eV and atom at the Fermi level.", "The resistivity times λ is 20.0 × 10⁻¹⁶ Ω m² along b, 21.0 at 4° from [10−1] and 28.2 at 8° from [101], with a harmonic mean of 22.5."]}, "run_times": {"this_property": ["r²SCAN single point with band energies, 3 runs (10 atoms, 288 k-points): from 13 s (bands at 320 k-points) to 41 s (bands at 326 k-points) on 16 vCPUs, summing to 70 s.", "BoltzTraP2, band interpolation and Boltzmann transport, 2 runs (10 atoms, 5 bands): 3 s (134 irreducible k-points) and 3 s (326 irreducible k-points) on 4 vCPUs (AMD EPYC).", "Together these used 19 vCPU-minutes."]}}